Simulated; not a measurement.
{"formula": "CsBiIn2Cl6", "space_group": "R3", "property": "refractive index and optical absorption", "method": {"name": "r²SCAN with spin–orbit coupling, by independent particles, with the shift that would give HSE06's gap without the coupling, and without excitons, local fields or phonons", "program": "dft", "known_error": "In our tests it missed 15 measured gaps of compounds of Tl, Pb or Bi by 0.4 eV on average, mostly too low, and eight refractive indices were 4% too high."}, "notes": ["Each transition is smeared by 0.1 eV, which limits how well an onset is placed.", "The remaining notes are on the crystal's structure and ground state.", "Without spin–orbit coupling, the gap in r²SCAN+rVV10 of a compound of Pb, Bi or Po can be far wider than the real one, as it is in PbTe and Bi₂Te₃.", "With spin–orbit coupling a gap in r²SCAN+rVV10 is usually too narrow, so it needn't be nearer the real one than the gap without."], "caution": "The crystal's structure or ground state is in some doubt; see the notes after the results.", "structure": {"cell": {"a": 8.128, "c": 17.613}, "sites": [["Cs", "3a", 0, 0, 0], ["Bi", "3a", 0, 0, 0.4598], ["In", "3a", 0, 0, 0.2336], ["In", "3a", 0, 0, 0.7559], ["Cl", "9b", 0.0567, 0.3185, 0.5337], ["Cl", "9b", 0.0313, 0.7676, 0.3557]], "relaxed_in": "r²SCAN+rVV10", "starting_structure": "a calculated one from the Alexandria database"}, "values": {"refractive_index_at_long_wavelengths": 2.0, "electronic_permittivity": 4.01, "refractive_index_at_589_nm": 2.11, "refractive_index_at_589_nm_by_polarisation": {"across c": 2.11, "along c": 2.1}, "birefringence_at_long_wavelengths": 0.011, "birefringence_at_589_nm": 0.016, "abbe_number": 10, "onset_of_direct_absorption_at_1_per_μm_eV": 2.77, "onset_above_band_gap_eV": 0.02, "onset_of_direct_absorption_at_10_per_μm_eV": 3.84, "direct_absorption_at_589_nm_per_μm": 0, "efficiency_of_an_ideal_solar_cell_0.5_μm_thick_by_direct_absorption_percent": 6.6}, "ground_state": {"method": "r²SCAN+rVV10", "program": "dft", "energy_above_hull_meV_per_atom": 160, "magnetic_order": "none"}, "notes_on_the_results": {"notes": ["Every transition is moved up by 0.47 eV, which without the coupling would make the least direct gap 3.52 eV, as in HSE06. The coupling narrows r²SCAN's least direct gap by 0.75 eV, to 2.30 eV, which the shift makes 2.77 eV. It narrows r²SCAN's band gap by 0.76 eV, and the same change turns the 3.50 eV in HSE06 into 2.74 eV.", "The polarisations' onsets lie close together: their spread, from where one reaches 1 per μm to where all do, is 0.06 eV.", "Up to 10 eV, the mean ε₂, smoothed by 0.1 eV, has peaks of 0.59 at 3.3 eV, 2.9 at 4.0 eV, 5.8 at 5.3 eV and 4.9 at 6.5 eV.", "Sunlight (AM1.5G) offers 3.6 mA/cm² above the band gap of 2.74 eV, of which a film 500 nm thick on a mirror, with no reflection at its front, absorbs 2.9. With only the radiative loss of a perfect absorber with that gap, a film's efficiency would be 6.6%.", "Without the coupling, by the same functional and shift, absorption would reach 1 per μm at 3.59 eV, which is 0.09 eV above its band gap of 3.50 eV; the spread between polarisations would be 0.15 eV; the index at 589 nm would be 2.06; the Abbe number would be 16.1; a film's efficiency would be 0.9%.", "The remaining notes are on the crystal's structure and ground state.", "The crystal's relaxation moved far from the starting structure."]}, "run_times": {"this_property": ["r²SCAN single point, 2 runs (10 atoms): 9 s (3×3×3 k-mesh) and 19 s (5×5×5 k-mesh) on 4 vCPUs (Intel Xeon).", "r²SCAN single point with band energies, 2 runs (10 atoms, 3×3×3 k-mesh): 11 s (bands at 10 k-points) and 22 s (bands at 48 k-points) on 4 vCPUs (Intel Xeon).", "HSE06 single point with band energies (10 atoms, 3×3×3 k-mesh, bands at 4 k-points): 14 s on 16 vCPUs (AMD EPYC).", "r²SCAN+SOC single point with band energies (10 atoms, 3×3×3 k-mesh, with a search for the band edges over many further k-points): 6 s on 16 vCPUs (AMD EPYC).", "r²SCAN+SOC single point with independent-particle optics (10 atoms, 4×4×4 k-mesh, 12×12×12 k-mesh for the optics, 208 bands): 12 min on 16 vCPUs (Intel Xeon).", "r²SCAN single point with independent-particle optics (10 atoms, 4×4×4 k-mesh, 12×12×12 k-mesh for the optics, 104 bands): 1.8 min on 16 vCPUs (Intel Xeon).", "r²SCAN single point with independent-particle optics (10 atoms, 4×4×4 k-mesh, 104 bands, k·p interpolation between the k-points): 57 s on 4 vCPUs (Intel Xeon).", "Together these used 3.8 vCPU-hours."]}}